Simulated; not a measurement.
{"title": "SiH₄(g) + Cl* → SiH₃* + HCl(g), at a surface Ge atom next to Ge on Cl-covered Si(001)-2×1", "sort": "exchange with a surface group", "process": "epitaxy on Si from the vapour, or its doping, pretreatment or contamination", "equation": "SiH₄(g) + Cl* → SiH₃* + HCl(g)", "surface": "Cl-covered Si(001)-2×1: rows of dimers, eight to a cell. Each dangling bond bears Cl. The site is the two atoms of one dimer (Ge and Ge), which each bear Cl. The step takes place at the first of those two atoms. In the equation, * marks a group on the surface.", "molecules": ["silane"], "series": [{"series": "exchange with a surface group, as the reaction changes (crystal: Si; face: (001)-2×1; cover of the other sites: Cl; at a surface Ge atom next to Ge)", "what_changes": "the reaction", "here": "SiH₄(g) + Cl* → SiH₃* + HCl(g)"}, {"series": "exchange with a surface group, as the site's atoms change (reaction: SiH₄(g) + Cl* → SiH₃* + HCl(g); crystal: Si; face: (001)-2×1; cover of the other sites: Cl)", "what_changes": "the site's atoms", "here": "at a surface Ge atom next to Ge"}], "method": {"slab": "The slab has 7 atomic layers, and was built at the bulk's r²SCAN+rVV10 lattice constants. Its lowest two layers are held, as is the underside's ending of H. The top's reconstruction and cover were chosen, and weren't tested against others. For this record DFT relaxed all but the 64 held atoms of the slab's 160 (Ge₂Si₁₁₀H₃₂Cl₁₆), in a periodic cell of 15.37 by 15.37 Å at 90° (2.36 nm²) that is 27.5 Å high.", "dft": "Plane-wave PAW DFT in our DFT code, with a cutoff of 510 eV (around which the plane waves fade out), the single k-point (0.25, 0.25), Gaussian smearing of 0.02 eV and a dipole correction. Each gas is one molecule in a box, at the same cutoff. Structures were converged on r²SCAN+rVV10's own forces, to 0.03 eV/Å unless a doubt says otherwise, by our optimiser, in which a learned potential only chooses the next point. Each energy is then a single point with a search for lower electronic states, magnetic ones included. The values in HSE06-D3(BJ), rev-vdW-DF2, RPBE and ωB97M-V are such single points on r²SCAN+rVV10's structures, and not those methods' own minima or saddles. RPBE has no dispersion term, so can put a state that dispersion binds, as it does a large adsorbed molecule, far too high.", "search": "Paths were searched with the potential PET-MAD (PET-MAD-S 1.6, learned from r²SCAN without spin), with D3(BJ) added. From 1 choice of reacting atoms it relaxed 97 poses with the bonds half made, tried to climb from 3 of them to saddles, and drove the bonds from 10 other starts, and found 13 paths, repeats included. 2 of the lowest paths were then tried in DFT. The record gives one that runs downhill from the gas if there is one, and otherwise the lowest, preferring those without side reactions. Each saddle has a negative curvature in DFT, and was followed down on both sides. A lower path, or another reaction altogether, may exist. Any barrier between the gas and the path's start wasn't searched for in DFT.", "zero_point_terms": "They are harmonic, from the vibrations of 10 atoms at and around the reacting bonds, with all the others held. Each is for r²SCAN+rVV10's own states, and needn't suit a method whose value is between others.", "warnings": "The optimiser's points go through the program's interface for dynamics, which can warn of a trajectory's energy whenever the search jumps to an unrelated structure. A real change of electronic state at a given structure shows against its single point, and is then listed as a doubt."}, "known_errors": ["This sort of step hasn't been checked against measurements. Where 17 of our saddles' energies from the gas were set against experiments, mostly for small molecules on silicon and metals, r²SCAN+rVV10 was off by 0.38 eV on average (70% of their mean size), and too low in 16. On the same structures the error was 0.30 eV (55%) in rev-vdW-DF2, 0.28 eV (51%) in RPBE.", "In 94 random steps of this kind, a second search with two to four times the tries found a path more than 0.1 eV lower, or one with no barrier, in 6, where barriers averaged 1.0 eV. Six slower ones hadn't ended, and neither search can find a mechanism that wasn't among its routes.", "On our structures, mostly of non-metals, VASP's single points repeated 133 of r²SCAN+rVV10's barriers to 0.008 eV on average (1% of their mean size), and 159 reaction energies to 0.012 eV (1%). A finer k-mesh moved such values by under 0.01 eV on average (under 1%), and by 0.17 eV at most.", "Energies are electronic ones, extrapolated to no smearing, with no zero-point, thermal or entropy terms and no spin–orbit coupling. They hold for this slab and coverage, and the slab's size wasn't varied for this case."], "doubts": ["Some of these results are doubtful; see the notes after them."], "reacting_bonds": {"site_and_mechanism": "the two bonds swap partners", "bonds_to_form": ["Si161–Ge11", "H162–Cl159"], "bonds_to_break": ["Si161–H162", "Ge11–Cl159"]}, "outcome": "Two saddles were found on the path.", "values": [{"quantity": "barrier", "definition": "The energy of saddle 2 less that of the path's start. It's the path's largest rise from a minimum to a later saddle.", "eV": {"r²SCAN+rVV10": 1.59, "HSE06-D3(BJ)": 1.57, "rev-vdW-DF2": 1.49, "RPBE": 2.24, "ωB97M-V": 1.7}, "agreement": "The slab's 4 methods with dispersion span 0.21 eV, or 13% of r²SCAN+rVV10's value.", "zero_point_term_to_add_eV": {"r²SCAN+rVV10": -0.05}}, {"quantity": "saddle's energy from the gas", "definition": "The energy of saddle 2 less that of the reactants apart. It's negative where the saddle lies below the gas's level.", "eV": {"r²SCAN+rVV10": 1.45, "HSE06-D3(BJ)": 1.39, "rev-vdW-DF2": 1.36, "RPBE": 2.33, "ωB97M-V": 1.54}, "agreement": "The slab's 4 methods with dispersion agree on the sign, and span 0.18 eV, or 12% of r²SCAN+rVV10's value. RPBE, without dispersion, has the same sign as r²SCAN+rVV10.", "zero_point_term_to_add_eV": {"r²SCAN+rVV10": -0.02}}, {"quantity": "reverse barrier", "definition": "The energy of saddle 2 less that of the path's end. It's the largest such rise on the way back from the path's end.", "eV": {"r²SCAN+rVV10": 1.14, "HSE06-D3(BJ)": 1.2, "rev-vdW-DF2": 1.01, "RPBE": 1.11, "ωB97M-V": 1.32}, "agreement": "The slab's 4 methods with dispersion span 0.31 eV, or 27% of r²SCAN+rVV10's value.", "zero_point_term_to_add_eV": {"r²SCAN+rVV10": -0.08}}, {"quantity": "largest rise", "definition": "Each method's own largest rise from one state to a later one, between the reactants and the products, among the states that it calculated. In r²SCAN+rVV10 it's from the path's start to saddle 2.", "eV": {"r²SCAN+rVV10": 1.59, "HSE06-D3(BJ)": 1.57, "rev-vdW-DF2": 1.49, "RPBE": 2.33, "ωB97M-V": 1.7}, "agreement": "The slab's 4 methods with dispersion span 0.21 eV, or 13% of r²SCAN+rVV10's value.", "zero_point_term_to_add_eV": {"r²SCAN+rVV10": -0.05}}, {"quantity": "adsorption energy", "definition": "The energy of the path's start less that of the reactants apart. It's negative where the gas binds, before it reacts. Only places near the reacting sites were searched.", "eV": {"r²SCAN+rVV10": -0.13, "HSE06-D3(BJ)": -0.18, "rev-vdW-DF2": -0.13, "RPBE": 0.08, "ωB97M-V": -0.16}, "agreement": "The slab's 4 methods with dispersion agree on the sign, and span 0.05 eV, or 38% of r²SCAN+rVV10's value. RPBE, without dispersion, has the opposite sign to r²SCAN+rVV10.", "zero_point_term_to_add_eV": {"r²SCAN+rVV10": 0.03}}, {"quantity": "reaction energy", "definition": "The energy of the products apart less that of the reactants apart. It's negative where the step releases energy. The surface after was relaxed from this path's end, and may not be in its lowest form.", "eV": {"r²SCAN+rVV10": 0.2, "HSE06-D3(BJ)": 0.08, "rev-vdW-DF2": 0.19, "RPBE": 0.32, "ωB97M-V": 0.15}, "agreement": "The slab's 4 methods with dispersion agree on the sign, and span 0.12 eV, or 60% of r²SCAN+rVV10's value. RPBE, without dispersion, has the same sign as r²SCAN+rVV10.", "zero_point_term_to_add_eV": {"r²SCAN+rVV10": -0.01}}, {"quantity": "reaction energy before anything leaves", "definition": "The energy of the path's end less that of the reactants apart.", "eV": {"r²SCAN+rVV10": 0.31, "HSE06-D3(BJ)": 0.19, "rev-vdW-DF2": 0.34, "RPBE": 1.21, "ωB97M-V": 0.22}, "agreement": "The slab's 4 methods with dispersion agree on the sign, and span 0.15 eV, or 48% of r²SCAN+rVV10's value. RPBE, without dispersion, has the same sign as r²SCAN+rVV10.", "zero_point_term_to_add_eV": {"r²SCAN+rVV10": 0.06}}, {"quantity": "desorption energy of what leaves", "definition": "The energy of the products apart less that of the path's end. It includes the surface's relaxation afterwards, and no barrier to it was searched for.", "eV": {"r²SCAN+rVV10": -0.11, "HSE06-D3(BJ)": -0.12, "rev-vdW-DF2": -0.15, "RPBE": -0.9, "ωB97M-V": -0.07}, "agreement": "The slab's 4 methods with dispersion agree on the sign, and span 0.08 eV, or 73% of r²SCAN+rVV10's value. RPBE, without dispersion, has the same sign as r²SCAN+rVV10.", "zero_point_term_to_add_eV": {"r²SCAN+rVV10": -0.06}}], "rate_constants": {"about": "log₁₀ of rates in s⁻¹ over one saddle at one site, by harmonic transition-state theory. Each takes its method's energies, and r²SCAN+rVV10's quantum vibrations of the atoms that the zero-point terms cover, with those under 50 cm⁻¹ raised to that. The spread is that of the methods with dispersion. It isn't the whole error, since tunnelling, other paths, anharmonic motion and the other atoms' entropy are left out. None is given where a barrier is too low for the theory, or from a molecule that the method binds by under 3kT. They haven't been checked against measurements, and aren't rates of growth or etching.", "tables": [{"of": "From the gas over saddle 2. It's for a free site and an ideal gas at 1 Torr, and holds while adsorbed molecules mostly desorb again. None is given where they would mostly fill the site.", "rates": [{"celsius": 400, "log10_per_second": {"r²SCAN+rVV10": -8.1, "HSE06-D3(BJ)": -7.6, "rev-vdW-DF2": -7.4, "RPBE": -14.7, "ωB97M-V": -8.8}, "spread_in_decades": 1.4}, {"celsius": 600, "log10_per_second": {"r²SCAN+rVV10": -5.5, "HSE06-D3(BJ)": -5.1, "rev-vdW-DF2": -4.9, "RPBE": -10.5, "ωB97M-V": -6.0}, "spread_in_decades": 1.1}, {"celsius": 800, "log10_per_second": {"r²SCAN+rVV10": -3.8, "HSE06-D3(BJ)": -3.5, "rev-vdW-DF2": -3.3, "RPBE": -7.9, "ωB97M-V": -4.2}, "spread_in_decades": 0.9}, {"celsius": 1000, "log10_per_second": {"r²SCAN+rVV10": -2.6, "HSE06-D3(BJ)": -2.4, "rev-vdW-DF2": -2.2, "RPBE": -6.1, "ωB97M-V": -3.0}, "spread_in_decades": 0.8}]}]}, "states": {"about": "All of these are r²SCAN+rVV10's, unless a key names another method. An atom's number is its place in the cell, and a bonded neighbour is any atom within about 1.3 times the sum of the covalent radii, which at a saddle can be a mere contact. Energies count from the surface before the step, with any arriving gas far away. An imaginary wavenumber is from DFT's curvature along a direction that the optimiser's model gave, so its size is a lower limit. Stiff vibrations are the harmonic ones above 1300 cm⁻¹, of the atoms around the reacting bonds alone. Bader's charges are left out where their basins were doubtful, and on a slab with covalent bonds between like atoms, where their signs can mislead. Löwdin's are on another scale, and are too positive by the electrons that their orbitals miss, as their mean shows. A slab's gap and edges are those of the whole thin slab at its k-points, surface states and underside included, so they aren't the material's own. Those points omit Γ, so they can overstate even the slab's gap, and serve only to compare states. Where a molecule has no bound empty level, its LUMO is a state of its box. The dipole is the whole cell's, and is positive where its positive end is on top.", "in_order": [{"state": "the surface before the step", "is": "a minimum", "lengths_Å": {"Ge11–Cl159": 2.16}, "bonded_neighbours_Å": {"Ge11": "Cl159 2.16, Si23 2.40, Si27 2.40, Ge12 2.50", "Cl159": "Ge11 2.16"}, "loewdin_charges_e": {"Ge11": 0.28, "Cl159": -0.21, "mean of all atoms": 0.04}, "gap_eV": {"r²SCAN+rVV10": 1.85, "HSE06-D3(BJ)": 2.32}, "band_edges_from_the_vacuum_eV": {"r²SCAN+rVV10": {"highest_filled": -6.45, "lowest_empty": -4.6}, "HSE06-D3(BJ)": {"highest_filled": -6.78, "lowest_empty": -4.47}}, "dipole_e_Å": -1.29}, {"state": "the arriving gas", "is": "a molecule of SiH₄", "lengths_Å": {"Si161–H162": 1.48}, "stiff_vibrations_per_cm": [2237, 2242, 2243, 2244], "bonded_neighbours_Å": {"Si161": "H164 1.48, H163 1.48, H162 1.48, H165 1.48", "H162": "Si161 1.48"}, "loewdin_charges_e": {"Si161": 0.56, "H162": -0.08, "mean of all atoms": 0.05}, "homo_lumo_gap_eV": {"r²SCAN+rVV10": 8.81, "HSE06-D3(BJ)": 9.0}}, {"state": "the path's start", "is": "a minimum", "energy_eV": -0.13, "lengths_Å": {"Si161–Ge11": 5.26, "H162–Cl159": 3.52, "Si161–H162": 1.48, "Ge11–Cl159": 2.16}, "stiff_vibrations_per_cm": [2226, 2229, 2239, 2252], "bonded_neighbours_Å": {"Ge11": "Cl159 2.16, Si27 2.39, Si23 2.39, Ge12 2.50", "Cl159": "Ge11 2.16", "Si161": "H162 1.48, H165 1.48, H163 1.48, H164 1.48", "H162": "Si161 1.48"}, "loewdin_charges_e": {"Ge11": 0.27, "Cl159": -0.21, "Si161": 0.54, "H162": -0.09, "mean of all atoms": 0.04}, "gap_eV": {"r²SCAN+rVV10": 1.85, "HSE06-D3(BJ)": 2.31}, "dipole_e_Å": -1.33}, {"state": "saddle 1", "is": "a saddle", "energy_eV": 1.12, "lengths_Å": {"Si161–Ge11": 3.32, "H162–Cl159": 2.99, "Si161–H162": 1.55, "Ge11–Cl159": 2.86}, "angles_deg": {"H162–Si161–Ge11": 14, "Cl159–Ge11–Si161": 64, "Si161–H162–Cl159": 88, "Ge11–Cl159–H162": 37}, "imaginary_wavenumber_per_cm": 107, "stiff_vibrations_per_cm": [1892, 2249, 2281, 2296], "bonded_neighbours_Å": {"Ge11": "H162 1.86, Si27 2.35, Si23 2.37, Ge12 2.49", "Cl159": "Si27 2.60", "Si161": "H165 1.47, H163 1.47, H164 1.48, H162 1.55", "H162": "Si161 1.55, Ge11 1.86"}, "loewdin_charges_e": {"Ge11": 0.25, "Cl159": -0.44, "Si161": 0.68, "H162": -0.12, "mean of all atoms": 0.04}, "gap_eV": {"r²SCAN+rVV10": 1.41, "HSE06-D3(BJ)": 1.89}, "dipole_e_Å": -0.93, "other_bonds_since_the_reactants": "Si27–Cl159 formed"}, {"state": "intermediate 1", "is": "a minimum", "energy_eV": 0.91, "lengths_Å": {"Si161–Ge11": 4.02, "H162–Cl159": 3.33, "Si161–H162": 1.49, "Ge11–Cl159": 3.61}, "other_bonds_since_the_reactants": "Ge11–Si43 and Si27–Cl159 formed, and Si27–Si43 parted"}, {"state": "saddle 2", "is": "a saddle", "energy_eV": 1.45, "lengths_Å": {"Si161–Ge11": 2.7, "H162–Cl159": 1.91, "Si161–H162": 1.68, "Ge11–Cl159": 3.29}, "angles_deg": {"H162–Si161–Ge11": 40, "Cl159–Ge11–Si161": 65, "Si161–H162–Cl159": 132, "Ge11–Cl159–H162": 26}, "imaginary_wavenumber_per_cm": 446, "stiff_vibrations_per_cm": [1431, 2246, 2273, 2291], "bonded_neighbours_Å": {"Ge11": "H162 1.79, Si27 2.38, Si23 2.39, Si161 2.70, Ge12 2.50", "Cl159": "none", "Si161": "H165 1.47, H163 1.48, H164 1.48, H162 1.68, Ge11 2.70", "H162": "Si161 1.68, Ge11 1.79"}, "loewdin_charges_e": {"Ge11": 0.09, "Cl159": -0.45, "Si161": 0.62, "H162": 0.07, "mean of all atoms": 0.04}, "gap_eV": {"r²SCAN+rVV10": 1.84, "HSE06-D3(BJ)": 2.3}, "dipole_e_Å": -0.94}, {"state": "the path's end", "is": "a minimum", "energy_eV": 0.31, "lengths_Å": {"Si161–Ge11": 2.39, "H162–Cl159": 1.31, "Si161–H162": 3.49, "Ge11–Cl159": 3.58}, "stiff_vibrations_per_cm": [2227, 2245, 2255, 2555], "bonded_neighbours_Å": {"Ge11": "Si161 2.39, Si23 2.40, Si27 2.41, Ge12 2.50", "Cl159": "H162 1.31", "Si161": "H165 1.48, H163 1.48, H164 1.48, Ge11 2.39", "H162": "Cl159 1.31"}, "loewdin_charges_e": {"Ge11": -0.07, "Cl159": -0.18, "Si161": 0.47, "H162": 0.22, "mean of all atoms": 0.04}, "gap_eV": {"r²SCAN+rVV10": 1.85, "HSE06-D3(BJ)": 2.32}, "dipole_e_Å": -1.06}, {"state": "the surface after the step", "is": "a minimum", "lengths_Å": {"Si161–Ge11": 2.39}, "stiff_vibrations_per_cm": [2236, 2257, 2263], "bonded_neighbours_Å": {"Ge11": "Si161 2.39, Si23 2.40, Si27 2.41, Ge12 2.50", "Si161": "H163 1.48, H164 1.48, H165 1.48, Ge11 2.39"}, "loewdin_charges_e": {"Ge11": -0.08, "Si161": 0.48, "mean of all atoms": 0.04}, "gap_eV": {"r²SCAN+rVV10": 1.85, "HSE06-D3(BJ)": 2.32}, "band_edges_from_the_vacuum_eV": {"r²SCAN+rVV10": {"highest_filled": -6.29, "lowest_empty": -4.44}, "HSE06-D3(BJ)": {"highest_filled": -6.63, "lowest_empty": -4.31}}, "dipole_e_Å": -1.08}, {"state": "the leaving gas", "is": "a molecule of HCl", "lengths_Å": {"H162–Cl159": 1.28}, "stiff_vibrations_per_cm": [2973], "bonded_neighbours_Å": {"Cl159": "H162 1.28", "H162": "Cl159 1.28"}, "loewdin_charges_e": {"Cl159": -0.19, "H162": 0.28, "mean of all atoms": 0.05}, "homo_lumo_gap_eV": {"r²SCAN+rVV10": 7.77, "HSE06-D3(BJ)": 8.29}}]}, "structures": {"about": "Positions in Å of the reacting groups and the atoms that hold them, with the vacuum along +z. The slab is periodic in its plane, so two bonded atoms may be printed a cell apart. The minima and saddles are r²SCAN+rVV10's.", "the path's start": "Ge11 8.36 7.69 15.00; Ge12 10.86 7.69 15.00; Si23 7.77 5.72 13.76; Si27 7.77 9.65 13.76; Cl159 7.58 7.70 17.01; Si161 9.21 6.44 20.03; H162 9.70 5.62 18.90; H163 7.73 6.31 20.13; H164 9.83 5.97 21.29; H165 9.57 7.86 19.81", "saddle 1": "Ge11 8.46 7.65 14.83; Ge12 10.95 7.67 14.96; Si23 7.76 5.68 13.73; Si27 7.66 9.66 13.90; Cl159 6.11 8.93 15.85; Si161 7.97 7.36 18.10; H162 8.39 7.16 16.62; H163 6.57 6.92 18.17; H164 8.89 6.48 18.85; H165 8.19 8.79 18.38", "saddle 2": "Ge11 8.45 7.67 14.91; Ge12 10.95 7.69 14.97; Si23 7.76 5.70 13.75; Si27 7.74 9.67 13.83; Cl159 5.82 9.33 15.99; Si161 8.01 7.45 17.56; H162 7.30 8.13 16.19; H163 6.72 6.91 18.02; H164 9.06 6.42 17.52; H165 8.45 8.70 18.20", "the path's end": "Ge11 8.38 7.65 15.15; Ge12 10.87 7.68 14.95; Si23 7.79 5.76 13.78; Si27 7.79 9.61 13.89; Cl159 5.90 9.64 16.79; Si161 8.13 7.35 17.51; H162 4.97 8.73 16.95; H163 6.75 6.91 17.84; H164 9.10 6.29 17.85; H165 8.48 8.62 18.18"}, "notes_on_the_results": {"doubts": ["The products apart lie below the path's end, so the surface or the molecule has rearranged, and the desorption energy is no plain binding energy.", "By intermediate 1, Si27–Si43 parted too. The equation doesn't show that, and the energies include it."]}, "run_times": ["relaxations with the learned potential PET-MAD and D3(BJ) (160 atoms): 29 s on 8 vCPUs (AMD EPYC).", "search for the step's paths with the learned potential PET-MAD and D3(BJ) (165 atoms): 2,248 s on 16 vCPUs (AMD EPYC).", "r²SCAN+rVV10 relaxation in our DFT code, with the learned potential PET-MAD choosing the steps, 3 runs (160 to 165 atoms): 53 to 80 s each on 16 vCPUs (AMD EPYC).", "r²SCAN+rVV10 single point in our DFT code, with a search for lower electronic states, 8 runs (160 to 165 atoms): 108 to 256 s each on 16 vCPUs (AMD EPYC, Intel Xeon).", "r²SCAN+rVV10 relaxation of a molecule in our DFT code, with the learned potential PET-MAD choosing the steps, 2 runs (2 to 5 atoms): 19 to 39 s each on 8 vCPUs (AMD EPYC, Intel Xeon).", "r²SCAN+rVV10 single point of a molecule in our DFT code, with a search for lower electronic states, 2 runs (2 to 5 atoms): 20 to 50 s each on 8 vCPUs (AMD EPYC, Intel Xeon).", "r²SCAN+rVV10 search for saddles and their ends in our DFT code, with the learned potential PET-MAD choosing the steps (165 atoms): 2,115 s on 16 vCPUs (AMD EPYC).", "rev-vdW-DF2 single point of a molecule in our DFT code, with a search for lower electronic states, 2 runs (2 to 5 atoms): 10 to 11 s each on 8 vCPUs (AMD EPYC).", "RPBE single point of a molecule in our DFT code, with a search for lower electronic states, 2 runs (2 to 5 atoms): 6 to 7 s each on 8 vCPUs (AMD EPYC).", "HSE06-D3(BJ) single point of a molecule in our DFT code, with a search for lower electronic states, 2 runs (2 to 5 atoms): 15 to 38 s each on 8 vCPUs (AMD EPYC, Intel Xeon).", "ωB97M-V single point of a molecule in our DFT code, with a search for lower electronic states, 2 runs (2 to 5 atoms): 30 to 37 s each on 8 vCPUs (AMD EPYC).", "rev-vdW-DF2 single point in our DFT code, with a search for lower electronic states (160 atoms): 111 s on 16 vCPUs (AMD EPYC).", "RPBE single point in our DFT code, with a search for lower electronic states (160 atoms): 87 s on 16 vCPUs (AMD EPYC).", "HSE06-D3(BJ) single point in our DFT code, with a search for lower electronic states (160 atoms): 21 s on one H200.", "ωB97M-V single point in our DFT code, with a search for lower electronic states (160 atoms): 74 s on one H200.", "rev-vdW-DF2 single points on 5 structures in our DFT code, with a search for lower electronic states (165 atoms): 393 s on 16 vCPUs (AMD EPYC).", "RPBE single points on 5 structures in our DFT code, with a search for lower electronic states (165 atoms): 386 s on 16 vCPUs (AMD EPYC).", "HSE06-D3(BJ) single points on 5 structures in our DFT code, with a search for lower electronic states (165 atoms): 103 s on one H200.", "ωB97M-V single points on 5 structures in our DFT code, with a search for lower electronic states (165 atoms): 401 s on one H200.", "r²SCAN+rVV10 force constants by finite differences in our DFT code, 6 runs (160 to 165 atoms): 524 to 869 s each on 16 vCPUs (AMD EPYC).", "r²SCAN+rVV10 force constants by finite differences in our DFT code, 2 runs (2 to 5 atoms): 28 to 48 s each on 8 vCPUs (AMD EPYC)."]}